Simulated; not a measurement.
{"material": "GaN with In on 33.3% of the cation sites, as a (0001) film at 0% biaxial strain", "series": ["GaN with 16 X on cation sites, in a cell of 48 formula units, as a film at 0% strain: the element X changes", "GaN with n In on cation sites, in a cell of 48 formula units, as a film at 0% strain: the number n changes", "GaN with 16 In on cation sites, in a cell of 48 formula units, as a film: the strain changes"], "method": "Plane-wave PAW DFT in our DFT code, with static nuclei, in a neutral periodic cell of 48 formula units, Ga32In16N48. Structures were searched with the learned potential PET-MAD, which also proposed the steps, and relaxed on r²SCAN+rVV10's forces at the k-point (¼, ¼, ¼). Values in r²SCAN, PBEsol and LDA are each relaxed again in that functional, on its own lattice, and HSE06's are single points on the r²SCAN+rVV10 structures. Energies, gaps and charges are taken on four k-points that include Γ, after a search for lower electronic states, which also tries spin in the main method, and in the others if the gap is narrow. A gap is between the last filled and the first empty level there, a defect's included. The smooth cutoff is centred at 570 eV, or 510 eV in HSE06. The film is a bulk cell with no surfaces, whose plane is held at this strain from the same composition's stress-free wurtzite phase (positive is tensile). Its height is free. The cations are in one fixed quasi-random arrangement. Coordinations are Hoppe's effective ones, with their weighted bond lengths. The dopants' and vacancies' sites aren't searched again in the reversed state, so it can differ in energy. Uniform reversal is a climbing elastic band on which the columns of atoms along c are held in step. The atoms are otherwise free. A barrier is its top over the starting state. That top wasn't tested for a second unstable direction, so a lower way may lie beside it. The polarisation is half the charge that a reversal moves along c, by Berry phases. Those phases, and the images' and the reversed state's energies, are at (¼, ¼, ¼). The steepest slope is the field along c at which the band's own path would run downhill throughout. Nothing is relaxed in a field, so it only estimates the intrinsic coercive field. Real films switch by nuclei and moving walls, at lower fields. The free path holds no atoms, and its barrier depends on the cell's size. It was searched with PET-MAD, on which its way between the saddles rests. The other methods have only the saddle that is highest in the main one.", "known_errors": ["The checks against measurements give mean differences, for r²SCAN+rVV10 unless another method is named. Our marks were set beforehand. A value's is in brackets, and changes between compositions or stresses have to be within 50% of their size, with 80% going the right way.", "The polarisation, against the remanent one of AlScN, AlBN, AlYN, AlGdN, GaScN and ZnMgO films: 7% off on 15 values (mark 10%); the changes are 37% off; 6 of 6 go the right way. This met our marks.", "The steepest slope of a uniform reversal's energy against its polarisation, in stress-free cells, against alloy films' coercive fields: 4.0 times as large on 9 values (mark 50%). This missed our marks. In clamped AlScN it's 6 times. Films switch by nuclei and moving walls.", "That slope's relative changes, against those of coercive fields: the changes are 39% off; 12 of 14 go the right way. This met our marks.", "Barriers have no measured values. Other dopants weren't checked, nor the effects of vacancies.", "VASP's r²SCAN+rVV10 differs by 1% on 6 barriers (of 228 meV per formula unit on average).", "In undoped crystals, on 24 barriers (of 409 meV per formula unit on average), the differences from the RPA are 3% for r²SCAN+rVV10, 4% for r²SCAN, 8% for PBEsol, 4% for LDA and 2% for HSE06.", "The free path is searched twice, the second time harder, and the lower sound one is kept. ", "Our DFT code warns that the Berry phases' mesh is coarse, but 2×2×4 k-points changed 7 polarisations by 0.2% at most.", "Another quasi-random arrangement of the dopants changed 12 uniform barriers by 4% on average, and 19 meV per formula unit at most."], "starting_state": {"r²SCAN+rVV10": {"a_A": 3.295, "c_A": 5.349, "c_over_a": 1.623, "mean_u": 0.3776, "least_and_most_buckling_of_a_column_A": [0.52, 0.75], "volume_per_cation_site_A3": 25.15, "by_element": {"Ga": {"coordination": 4.0, "bond_A": 1.96, "bader_charge_e": 1.66}, "In": {"coordination": 4.0, "bond_A": 2.13, "bader_charge_e": 1.56}, "N": {"coordination": 3.8, "bond_A": 2.0, "bader_charge_e": -1.62}}, "mean_stress_in_the_plane_GPa": 0.0}, "gap_eV": {"r²SCAN+rVV10": 1.3, "HSE06": 2.11}}, "uniform_reversal": {"by the layered hexagonal structure": {"motion": "Each buckled layer flattens, and buckles the other way.", "barrier_meV_per_formula_unit": {"r²SCAN+rVV10": 519.9, "r²SCAN": 509.3, "PBEsol": 497.9, "LDA": 524.4, "HSE06": 520.0}, "polarisation_uC_per_cm2": {"r²SCAN+rVV10": 124.0, "r²SCAN": 123.3, "PBEsol": 123.9, "LDA": 126.5}, "steepest_slope_as_a_field_there_and_back_MV_per_cm": {"r²SCAN+rVV10": [40.9, 41.5], "r²SCAN": [39.9, 41.2], "PBEsol": [39.2, 39.9], "LDA": [41.5, 42.5]}, "reversed_state's_energy_meV_per_formula_unit": {"r²SCAN+rVV10": 0.2, "r²SCAN": 0.2, "PBEsol": 0.1, "LDA": 0.1}, "r²SCAN+rVV10": {"anions'_mean_travel_against_the_cations_A": 1.31, "effective_charge_of_an_anion_over_that_travel_e": -2.97, "images": {"charge_switched_uC_per_cm2": [0.0, 3.6, 18.0, 44.1, 80.1, 124.2, 161.0, 195.1, 220.6, 237.4, 244.9, 247.3, 247.9], "energy_meV_per_formula_unit": [0.0, 9.0, 71.5, 233.3, 430.8, 521.3, 459.6, 293.6, 129.7, 37.4, 9.0, 1.3, 0.2], "largest_force_left_eV_per_A": 0.05}}, "top": {"r²SCAN+rVV10": {"a_A": 3.295, "c_A": 5.268, "c_over_a": 1.599, "mean_u": 0.5, "least_and_most_buckling_of_a_column_A": [0.0, 0.01], "volume_per_cation_site_A3": 24.77, "by_element": {"Ga": {"coordination": 3.2, "bond_A": 1.861, "bader_charge_e": 1.67}, "In": {"coordination": 3.5, "bond_A": 2.074, "bader_charge_e": 1.63}, "N": {"coordination": 3.0, "bond_A": 1.903, "bader_charge_e": -1.65}}, "mean_stress_in_the_plane_GPa": -15.8}, "gap_eV": {"r²SCAN+rVV10": 1.6, "HSE06": 2.41}}}}, "lowest_free_path_found": {"search": "PET-MAD relaxed 10 paths, towards 1 reversed state. The one that was kept, by its r²SCAN+rVV10 top, began as the route by the layered hexagonal structure, taken by single columns. It has 21 high summits in PET-MAD, of which r²SCAN+rVV10 refined 1.", "barrier_meV_per_formula_unit": {"r²SCAN+rVV10": 109.6, "r²SCAN": 102.9, "PBEsol": 102.5, "LDA": 110.1, "HSE06": 101.2}, "r²SCAN+rVV10": {"barrier_eV_per_cell": 5.26, "barrier_over_the_lowest_uniform_one": 0.21, "columns_at_the_top": {"under a fifth of the way": 16, "on their way": 1, "over four fifths of the way": 7}}, "top": {"r²SCAN+rVV10": {"a_A": 3.295, "c_A": 5.443, "c_over_a": 1.652, "mean_u": 0.4518, "least_and_most_buckling_of_a_column_A": [-0.77, 0.75], "volume_per_cation_site_A3": 25.6, "by_element": {"Ga": {"coordination": 3.9, "bond_A": 1.951, "bader_charge_e": 1.66}, "In": {"coordination": 3.9, "bond_A": 2.124, "bader_charge_e": 1.57}, "N": {"coordination": 3.7, "bond_A": 1.99, "bader_charge_e": -1.63}}, "mean_stress_in_the_plane_GPa": -1.9}, "gap_eV": {"r²SCAN+rVV10": 1.32, "HSE06": 2.13}}}, "changes": {"from": "GaN with In on 33.3% of the cation sites, stress-free", "the barrier to uniform reversal by the layered hexagonal structure, in meV per formula unit": {"r²SCAN+rVV10": 100.2, "r²SCAN": 83.9, "PBEsol": 92.3, "LDA": 102.0, "HSE06": 91.2, "methods_agree_on_the_sign": "yes"}, "the barrier on the lowest free path found, in meV per formula unit": {"r²SCAN+rVV10": -3.3, "r²SCAN": -3.8, "PBEsol": -2.9, "LDA": -2.9, "HSE06": -2.8, "methods_agree_on_the_sign": "yes"}, "the polarisation that reverses by the layered hexagonal structure, in μC/cm²": {"r²SCAN+rVV10": 0.0, "r²SCAN": 0.0, "PBEsol": 0.0, "LDA": 0.0, "methods_agree_on_the_sign": "too close to tell"}}, "r²SCAN+rVV10_structure_at_the_top_by_the_layered_hexagonal_structure": {"cell_A": [[9.886, 0.0, 0.0], [0.0, 11.415, 0.0], [0.0, 0.0, 10.537]], "fractional_positions": {"Ga": "0.0022 0.0168 0.9804; 0.1632 0.2491 0.9641; 0.0004 0.1609 0.2471; 0.9917 0.9999 0.4576; 0.1615 0.2506 0.4739; 0.9921 0.1677 0.6879; 0.1550 0.4142 0.7129; 0.9993 0.6775 0.2087; 0.1628 0.9242 0.2273; 0.9892 0.4989 0.4698; 0.9936 0.6651 0.7255; 0.1594 0.9211 0.7172; 0.3339 0.1652 0.2200; 0.4984 0.4049 0.2243; 0.5098 0.2464 0.4794; 0.3329 0.4989 0.9692; 0.5009 0.7380 0.9641; 0.5021 0.9257 0.2243; 0.5109 0.7516 0.4773; 0.5090 0.9123 0.7089; 0.8362 0.2479 0.9843; 0.6664 0.1623 0.2205; 0.6748 0.9995 0.4770; 0.8279 0.2480 0.4529; 0.6781 0.1635 0.7251; 0.8353 0.4127 0.7142; 0.6631 0.4992 0.9806; 0.8327 0.9225 0.2119; 0.6707 0.4997 0.4619; 0.8299 0.7503 0.4800; 0.6776 0.6682 0.7171; 0.8414 0.9214 0.7222", "In": "0.1619 0.4106 0.2236; 0.9988 0.4911 0.9624; 0.1653 0.7588 0.9703; 0.1552 0.7517 0.4683; 0.3359 0.9948 0.9659; 0.5024 0.2555 0.9667; 0.3380 0.0024 0.4710; 0.3297 0.1659 0.7174; 0.5087 0.4198 0.7168; 0.3354 0.6676 0.2298; 0.3339 0.4916 0.4717; 0.3312 0.6705 0.7108; 0.6662 0.9983 0.9612; 0.8327 0.4145 0.2219; 0.8302 0.7543 0.9595; 0.6682 0.6709 0.2265", "N": "0.9919 0.0017 0.2306; 0.1673 0.2312 0.2425; 0.9942 0.1650 0.4721; 0.1450 0.4132 0.4480; 0.0035 0.0061 0.7073; 0.1493 0.2552 0.6959; 0.9994 0.1768 0.9630; 0.1817 0.4075 0.9891; 0.9981 0.5195 0.2004; 0.1572 0.7575 0.2235; 0.9821 0.6570 0.5060; 0.1558 0.9277 0.4290; 0.9961 0.4955 0.7328; 0.1510 0.7608 0.7149; 0.0016 0.6636 0.9287; 0.1532 0.9309 0.0155; 0.3385 0.0032 0.2234; 0.4973 0.2443 0.2074; 0.3366 0.1838 0.4901; 0.5191 0.4073 0.4931; 0.3322 0.9822 0.7135; 0.5184 0.2400 0.7375; 0.3215 0.1708 0.9472; 0.4987 0.4332 0.9471; 0.3456 0.4904 0.2411; 0.4993 0.7703 0.2406; 0.3440 0.6742 0.4738; 0.5175 0.9149 0.4999; 0.3160 0.4907 0.6998; 0.5183 0.7471 0.7006; 0.3385 0.6600 0.9668; 0.5014 0.8949 0.9331; 0.6672 0.9975 0.2138; 0.8360 0.2363 0.2397; 0.6648 0.1601 0.4417; 0.8316 0.4135 0.4548; 0.6732 0.0022 0.7244; 0.8305 0.2511 0.6975; 0.6780 0.1704 0.0035; 0.8159 0.4075 0.9812; 0.6495 0.4926 0.2319; 0.8452 0.7631 0.2125; 0.6716 0.6650 0.4515; 0.8344 0.9139 0.4879; 0.6885 0.5097 0.7104; 0.8321 0.7566 0.7273; 0.6588 0.6595 0.9917; 0.8536 0.9296 0.9463"}}, "run_times": ["one route's r²SCAN+rVV10 relaxations and elastic bands in our DFT code, with starts and steps from PET-MAD (96 atoms): 778 s on 8 vCPUs (AMD EPYC).", "a search for paths with PET-MAD, and its r²SCAN+rVV10 saddles in our DFT code, 2 runs (96 atoms): 2,251 to 7,684 s each on 16 vCPUs (AMD EPYC, Intel Xeon).", "r²SCAN+rVV10 single points in our DFT code, with a search for lower electronic states and Bader charges (96 atoms): 1,151 s on 8 vCPUs (Intel Xeon).", "the phases, bands and saddle relaxed again in r²SCAN, in our DFT code, with steps from PET-MAD (96 atoms): 585 s on 8 vCPUs (Intel Xeon).", "r²SCAN single points in our DFT code, with a search for lower electronic states (96 atoms): 148 s on 8 vCPUs (Intel Xeon).", "the phases, bands and saddle relaxed again in PBEsol, in our DFT code, with steps from PET-MAD (96 atoms): 458 s on 8 vCPUs (Intel Xeon).", "PBEsol single points in our DFT code, with a search for lower electronic states (96 atoms): 81 s on 8 vCPUs (Intel Xeon).", "the phases, bands and saddle relaxed again in LDA, in our DFT code, with steps from PET-MAD (96 atoms): 393 s on 8 vCPUs (AMD EPYC).", "LDA single points in our DFT code, with a search for lower electronic states (96 atoms): 112 s on 8 vCPUs (Intel Xeon).", "HSE06 single points in our DFT code, with a search for lower electronic states (96 atoms): 66 s on one H100.", "r²SCAN+rVV10 single points in our DFT code, with a search for lower electronic states and Berry phases (96 atoms): 193 s on 8 vCPUs (Intel Xeon).", "r²SCAN single points in our DFT code, with a search for lower electronic states and Berry phases (96 atoms): 656 s on 8 vCPUs (Intel Xeon).", "PBEsol single points in our DFT code, with a search for lower electronic states and Berry phases (96 atoms): 156 s on 8 vCPUs (Intel Xeon).", "LDA single points in our DFT code, with a search for lower electronic states and Berry phases (96 atoms): 141 s on 8 vCPUs (AMD EPYC)."]}